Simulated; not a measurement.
{"material": "amorphous Al₀.₉Mg₀.₁O₁.₄₅ on monolayer MoSe₂", "family": "amorphous insulators on monolayer channels", "design": {"channel": "MoSe2", "host": "Al", "guest": "Mg", "share": 0.1, "nitrogen": 0}, "what": "one periodic stack of amorphous Al₀.₉Mg₀.₁O₁.₄₅ and monolayer MoSe₂, with two interfaces", "formula": "Al54Mg6Mo12H8O91Se24", "method": "A stack is periodic, with one perfect trigonal prismatic sheet of 12 formula units between the two faces of a film of the insulator. The film was melted and quenched alone by the learned potential PET-MAD, with every mass set to 25 u, and four hydrogens on each face, which extra anions balance (two H₂O in an oxide). Restraints kept it within 21 Å, the anions apart, and each hydrogen on an anion near its face. That potential, with D3's dispersion, laid the sheet on the film and set the stack's height. Then r²SCAN+rVV10 relaxed its atoms for up to about eight steps at Γ, and r²SCAN at one other k-point lined up the sheet and the film's middle by the potentials at their atoms. The insulator's edges are medians over 6 cells of the glass alone, which PET-MAD quenched and r²SCAN relaxed. They are from PBE0 with 1/ε∞ of exact exchange, in one snapshot of PET-MAD's zero-point and 300 K vibrations. The sheet is cut from the 2H crystal, as r²SCAN+rVV10 relaxes that. Its edges are the free sheet's in HSE06, each moved as spin–orbit coupling moves r²SCAN's. The code is our DFT code, but for the crystal, the spin–orbit shifts and the glass's ε∞, which are VASP's.", "check_against_measurements": {"summary": "This method failed its check, against 20 barriers for holes by photoemission on MoS₂ and WS₂ of one or more layers. A change of insulator was 1.31 eV off (root mean square), where 0.5 was allowed and predicting no change gives 1.28. The values were 1.0 eV off, and the worst, one each of TiO₂ and ZnO, 2.5 eV. Three changes of channel on silica were 0.95 eV off, against 0.57. Six conduction edges by internal photoemission were from 0.4 eV too low to 1.4 eV too high. These figures are from before hydrogen was tethered to the anions in the melt. The channel's gap, which the barrier for electrons subtracts, is unchecked, as are the density, the permittivity and the bonds.", "properties": {}}, "caveats": ["The barriers rest on the dipoles of the film's faces, which the potential and the assumed amount of hydrogen set, and the standard errors leave that out. The potential feels no long-range field, and nothing keeps a film unpolarised. So a stack's barriers are for the film's middle, between faces whose own can differ by 2 eV. An insulator that is grown on a sheet may meet it quite differently, and its screening of the sheet's gap isn't included.", "A stack has a gap if r²SCAN gives it over 0.3 eV at its one k-point. The others are averaged in, and the mean is unsound if they are the majority.", "By our own rule, a cell is partly crystallised if its cations' strongest Bragg peak is over half a perfect crystal's. Glassy ones have 0.15 to 0.4 of it, and some lie between.", "The hybrid's gaps of these glasses can miss those of real films by about 2 eV either way. Silica's is 9.9 eV against a measured 8.9 (Afanas'ev and Stesmans, 2000).", "The quick quench leaves defects in some films, such as molecules of water, or silicon with under four anions."], "this_stack": {"electron_barrier_ev": 2.191, "hole_barrier_ev": 3.093, "r2scan_gap_at_one_k_point_ev": 1.992}, "mean_of_all_stacks": {"electron_barrier_ev": 1.892, "hole_barrier_ev": 3.392, "percent_with_a_gap": 100.0}, "partly_crystallised": false, "strongest_bragg_peak_of_the_cations": 0.202, "closest_pair_across_without_hydrogen": {"atoms": "Se–O", "angstrom": 2.99}, "hydrogens_on_no_anion": 0, "oxygens_with_two_or_more_hydrogens": 0, "quench_ps": 14.4, "structure_from_learned_potential": {"lattice_angstrom": [[11.46, 0.0, 0.0], [-5.73, 9.924, 0.0], [0.0, 0.0, 25.948]], "sites_fractional": [["Mo", 0.1782, 0.68, 0.0611], ["Se", 0.8458, 0.3482, 0.9968], ["Se", 0.8453, 0.347, 0.1245], ["Mo", 0.346, 0.015, 0.0604], ["Se", 0.0119, 0.6803, 0.9972], ["Se", 0.013, 0.6804, 0.1253], ["Mo", 0.1792, 0.18, 0.0609], ["Se", 0.8463, 0.8472, 0.9979], ["Se", 0.8453, 0.847, 0.1241], ["Mo", 0.3449, 0.5127, 0.0608], ["Se", 0.012, 0.1799, 0.997], ["Se", 0.0125, 0.1809, 0.1245], ["Mo", 0.512, 0.8469, 0.0605], ["Se", 0.1784, 0.5138, 0.997], ["Se", 0.1784, 0.5129, 0.1241], ["Mo", 0.5126, 0.3472, 0.061], ["Se", 0.1783, 0.0133, 0.9969], ["Se", 0.1804, 0.0144, 0.1248], ["Mo", 0.6783, 0.6794, 0.0609], ["Se", 0.3463, 0.3468, 0.9971], ["Se", 0.3456, 0.3469, 0.1248], ["Mo", 0.8455, 0.0143, 0.0608], ["Se", 0.5125, 0.6796, 0.9972], ["Se", 0.511, 0.6799, 0.1247], ["Mo", 0.6791, 0.181, 0.0606], ["Se", 0.3447, 0.8464, 0.9972], ["Se", 0.3458, 0.8482, 0.1237], ["Mo", 0.8456, 0.5141, 0.0612], ["Se", 0.5131, 0.1814, 0.9967], ["Se", 0.5123, 0.1804, 0.1245], ["Mo", 0.0136, 0.8474, 0.0613], ["Se", 0.6795, 0.5137, 0.9971], ["Se", 0.6781, 0.5137, 0.1251], ["Mo", 0.0116, 0.3466, 0.0606], ["Se", 0.6791, 0.0137, 0.9967], ["Se", 0.6774, 0.0137, 0.1241], ["O", 0.6973, 0.0712, 0.8045], ["Al", 0.7225, 0.6458, 0.6035], ["O", 0.8205, 0.7524, 0.3903], ["O", 0.6673, 0.4797, 0.5959], ["O", 0.2877, 0.9574, 0.4518], ["O", 0.3801, 0.2887, 0.7684], ["Al", 0.0321, 0.8104, 0.5993], ["O", 0.103, 0.7943, 0.3623], ["O", 0.8978, 0.2172, 0.5431], ["O", 0.4554, 0.6824, 0.4953], ["O", 0.395, 0.8886, 0.8688], ["Al", 0.8207, 0.2234, 0.6034], ["O", 0.1487, 0.5926, 0.8386], ["O", 0.1783, 0.2198, 0.6233], ["O", 0.1673, 0.0422, 0.393], ["Al", 0.5718, 0.6588, 0.8589], ["O", 0.6999, 0.92, 0.6254], ["Al", 0.4542, 0.0021, 0.3051], ["O", 0.763, 0.173, 0.2569], ["O", 0.3214, 0.4784, 0.4348], ["O", 0.913, 0.363, 0.8259], ["Al", 0.3129, 0.3262, 0.4179], ["Al", 0.6861, 0.7318, 0.3554], ["Al", 0.7559, 0.0027, 0.4513], ["O", 0.337, 0.8204, 0.3203], ["O", 0.8883, 0.0023, 0.426], ["O", 0.654, 0.4782, 0.7473], ["O", 0.9603, 0.0324, 0.5895], ["O", 0.385, 0.1595, 0.6723], ["Al", 0.7132, 0.2878, 0.2832], ["Al", 0.8445, 0.2826, 0.4925], ["O", 0.1858, 0.6258, 0.5964], ["Mg", 0.5292, 0.1376, 0.542], ["Mg", 0.301, 0.8094, 0.5668], ["O", 0.9616, 0.2387, 0.6361], ["Al", 0.1436, 0.9524, 0.3351], ["O", 0.0745, 0.5309, 0.6796], ["Al", 0.3197, 0.0523, 0.6223], ["O", 0.2439, 0.7085, 0.2218], ["O", 0.4395, 0.4133, 0.6775], ["Al", 0.3205, 0.1316, 0.7325], ["O", 0.3521, 0.2373, 0.4673], ["O", 0.515, 0.6505, 0.3734], ["O", 0.1829, 0.3384, 0.8834], ["Al", 0.931, 0.6939, 0.3931], ["Al", 0.4658, 0.6465, 0.5614], ["O", 0.3796, 0.0195, 0.7584], ["O", 0.4621, 0.9542, 0.5102], ["Al", 0.5866, 0.5447, 0.7032], ["Mg", 0.5225, 0.0694, 0.8106], ["Al", 0.2524, 0.5898, 0.6546], ["Al", 0.2067, 0.7177, 0.3649], ["O", 0.7104, 0.3014, 0.5201], ["O", 0.8822, 0.5889, 0.3325], ["Mg", 0.007, 0.3403, 0.6984], ["O", 0.6211, 0.2873, 0.8045], ["O", 0.4052, 0.3685, 0.2865], ["Al", 0.5482, 0.8604, 0.5091], ["O", 0.0223, 0.7365, 0.4584], ["Al", 0.7481, 0.8664, 0.6799], ["Al", 0.5507, 0.9446, 0.618], ["Al", 0.1379, 0.8875, 0.4873], ["O", 0.3919, 0.9451, 0.6228], ["Al", 0.4103, 0.2313, 0.3106], ["O", 0.2267, 0.4296, 0.6891], ["O", 0.3983, 0.622, 0.8722], ["O", 0.5969, 0.7767, 0.813], ["Al", 0.3192, 0.8491, 0.7346], ["Al", 0.0366, 0.2074, 0.5782], ["O", 0.2578, 0.4277, 0.7937], ["O", 0.3829, 0.7839, 0.7832], ["O", 0.6487, 0.8782, 0.7279], ["O", 0.4743, 0.8026, 0.5757], ["Al", 0.426, 0.9275, 0.4406], ["Al", 0.3461, 0.1168, 0.4183], ["Al", 0.9944, 0.0704, 0.752], ["O", 0.8667, 0.5177, 0.4234], ["O", 0.0326, 0.9636, 0.2941], ["O", 0.8094, 0.9771, 0.2333], ["O", 0.398, 0.2652, 0.3766], ["O", 0.7671, 0.1655, 0.4412], ["O", 0.1505, 0.1059, 0.7249], ["O", 0.4211, 0.633, 0.2705], ["Al", 0.4726, 0.5369, 0.3015], ["O", 0.135, 0.243, 0.4225], ["O", 0.5785, 0.9004, 0.4389], ["O", 0.1527, 0.7879, 0.7293], ["O", 0.4844, 0.5855, 0.7425], ["Al", 0.7962, 0.8978, 0.5707], ["O", 0.1064, 0.024, 0.4932], ["Al", 0.0566, 0.0701, 0.4314], ["Al", 0.4877, 0.74, 0.7475], ["O", 0.8043, 0.2936, 0.7281], ["Al", 0.9682, 0.5689, 0.4789], ["O", 0.873, 0.7886, 0.5837], ["Al", 0.7218, 0.9327, 0.7928], ["O", 0.5168, 0.9257, 0.2537], ["O", 0.6209, 0.0366, 0.337], ["O", 0.8848, 0.9695, 0.7989], ["Al", 0.3349, 0.4509, 0.8531], ["Mg", 0.0884, 0.3779, 0.8251], ["O", 0.9782, 0.6706, 0.6434], ["Al", 0.0108, 0.5504, 0.6097], ["O", 0.6357, 0.7019, 0.5666], ["Al", 0.3361, 0.4154, 0.7379], ["O", 0.376, 0.7398, 0.691], ["O", 0.7357, 0.8757, 0.3142], ["O", 0.7027, 0.6901, 0.6696], ["O", 0.3514, 0.5306, 0.6049], ["Al", 0.9773, 0.5434, 0.8279], ["O", 0.5021, 0.4764, 0.8453], ["O", 0.9181, 0.5536, 0.7621], ["Al", 0.669, 0.1595, 0.3855], ["O", 0.3251, 0.7482, 0.4186], ["O", 0.727, 0.942, 0.5174], ["O", 0.6464, 0.1143, 0.599], ["O", 0.781, 0.3082, 0.3487], ["O", 0.1382, 0.9592, 0.6334], ["Al", 0.7547, 0.3996, 0.7573], ["O", 0.3124, 0.0433, 0.3119], ["Al", 0.9161, 0.473, 0.3647], ["Al", 0.2464, 0.1745, 0.5218], ["O", 0.3532, 0.1355, 0.5611], ["Al", 0.3792, 0.755, 0.2636], ["Al", 0.6833, 0.9875, 0.2809], ["O", 0.8551, 0.3901, 0.6133], ["O", 0.9846, 0.2232, 0.7617], ["Al", 0.7679, 0.431, 0.5663], ["O", 0.9174, 0.9801, 0.6925], ["O", 0.0008, 0.4301, 0.4786], ["Al", 0.8716, 0.8925, 0.2745], ["Al", 0.3205, 0.7171, 0.8455], ["Mg", 0.1422, 0.379, 0.4697], ["Al", 0.0242, 0.6418, 0.7078], ["O", 0.9008, 0.5886, 0.8732], ["Al", 0.4176, 0.6542, 0.4262], ["O", 0.1477, 0.8328, 0.5499], ["Al", 0.5368, 0.3798, 0.7988], ["Al", 0.8347, 0.2241, 0.7835], ["O", 0.168, 0.2775, 0.5303], ["O", 0.6495, 0.6032, 0.3063], ["Al", 0.7776, 0.5762, 0.2822], ["O", 0.4995, 0.0966, 0.4085], ["O", 0.8527, 0.7353, 0.245], ["O", 0.0902, 0.5456, 0.3638], ["O", 0.5399, 0.1924, 0.2934], ["O", 0.7523, 0.4327, 0.2512], ["Al", 0.3053, 0.38, 0.6382], ["O", 0.717, 0.7024, 0.8922], ["Al", 0.0665, 0.0584, 0.6517], ["O", 0.9287, 0.5655, 0.5457], ["H", 0.8478, 0.0268, 0.2021], ["H", 0.8008, 0.192, 0.2227], ["H", 0.9387, 0.7589, 0.2297], ["H", 0.1835, 0.6131, 0.2204], ["H", 0.8434, 0.6275, 0.8725], ["H", 0.7882, 0.7945, 0.8897], ["H", 0.3879, 0.9036, 0.905], ["H", 0.1646, 0.3262, 0.9198]]}, "structure_after_r2scan": {"lattice_angstrom": [[11.46, 0.0, 0.0], [-5.73, 9.924, 0.0], [0.0, 0.0, 25.948]], "sites_fractional": [["Mo", 0.2033, 0.7042, 0.0635], ["Se", 0.8705, 0.3724, 0.9985], ["Se", 0.8708, 0.3715, 0.127], ["Mo", 0.3714, 0.0393, 0.0631], ["Se", 0.0373, 0.7045, 0.9989], ["Se", 0.0376, 0.7046, 0.1277], ["Mo", 0.2045, 0.2047, 0.0633], ["Se", 0.8709, 0.8705, 0.9992], ["Se", 0.8711, 0.8706, 0.1265], ["Mo", 0.3704, 0.5382, 0.063], ["Se", 0.0371, 0.2039, 0.9994], ["Se", 0.037, 0.2046, 0.1271], ["Mo", 0.537, 0.8712, 0.0632], ["Se", 0.2038, 0.5386, 0.9988], ["Se", 0.2029, 0.5364, 0.1266], ["Mo", 0.5382, 0.3719, 0.0632], ["Se", 0.2045, 0.0384, 0.999], ["Se", 0.2048, 0.0384, 0.1275], ["Mo", 0.7036, 0.7038, 0.063], ["Se", 0.3715, 0.372, 0.9991], ["Se", 0.3713, 0.372, 0.1273], ["Mo", 0.8703, 0.0373, 0.0629], ["Se", 0.5374, 0.7048, 0.9993], ["Se", 0.537, 0.7045, 0.1275], ["Mo", 0.7041, 0.2053, 0.0627], ["Se", 0.37, 0.8712, 0.9999], ["Se", 0.3703, 0.872, 0.1271], ["Mo", 0.8706, 0.5385, 0.0632], ["Se", 0.5377, 0.2054, 0.9988], ["Se", 0.5382, 0.2053, 0.1275], ["Mo", 0.0384, 0.8714, 0.0631], ["Se", 0.7044, 0.5379, 0.9989], ["Se", 0.7039, 0.538, 0.1275], ["Mo", 0.0368, 0.3711, 0.0626], ["Se", 0.7034, 0.0375, 0.9988], ["Se", 0.7036, 0.0384, 0.1266], ["O", 0.6936, 0.0694, 0.8054], ["Al", 0.7159, 0.644, 0.6036], ["O", 0.8298, 0.7496, 0.3732], ["O", 0.6629, 0.4787, 0.5955], ["O", 0.279, 0.9533, 0.4496], ["O", 0.3751, 0.2868, 0.7689], ["Al", 0.0255, 0.8091, 0.5984], ["O", 0.1022, 0.7808, 0.36], ["O", 0.892, 0.2148, 0.5425], ["O", 0.4425, 0.6799, 0.4979], ["O", 0.3907, 0.8859, 0.87], ["Al", 0.816, 0.2224, 0.6028], ["O", 0.1451, 0.5901, 0.8396], ["O", 0.1711, 0.219, 0.624], ["O", 0.1553, 0.0301, 0.3896], ["Al", 0.5679, 0.6565, 0.8604], ["O", 0.694, 0.9211, 0.6264], ["Al", 0.4521, 0.9838, 0.3051], ["O", 0.7561, 0.1621, 0.2543], ["O", 0.3135, 0.4719, 0.4327], ["O", 0.9085, 0.3618, 0.8262], ["Al", 0.3028, 0.3197, 0.414], ["Al", 0.6735, 0.716, 0.3528], ["Al", 0.7477, 0.9956, 0.4512], ["O", 0.3377, 0.8012, 0.3204], ["O", 0.876, 0.9884, 0.4243], ["O", 0.649, 0.4755, 0.7477], ["O", 0.9535, 0.0302, 0.5896], ["O", 0.3781, 0.159, 0.6721], ["Al", 0.7055, 0.275, 0.2813], ["Al", 0.8376, 0.2783, 0.4917], ["O", 0.1807, 0.6264, 0.5968], ["Mg", 0.5213, 0.1352, 0.5421], ["Mg", 0.2948, 0.8099, 0.5667], ["O", 0.9567, 0.2386, 0.6355], ["Al", 0.1368, 0.9366, 0.3332], ["O", 0.0677, 0.5283, 0.6795], ["Al", 0.3126, 0.053, 0.6219], ["O", 0.2482, 0.7034, 0.221], ["O", 0.4344, 0.4136, 0.6783], ["Al", 0.3153, 0.129, 0.7326], ["O", 0.3433, 0.2301, 0.4624], ["O", 0.5341, 0.6731, 0.3873], ["O", 0.1785, 0.3324, 0.8835], ["Al", 0.9303, 0.6837, 0.3878], ["Al", 0.4578, 0.6463, 0.5634], ["O", 0.3753, 0.0168, 0.7586], ["O", 0.4488, 0.9499, 0.5113], ["Al", 0.5822, 0.544, 0.704], ["Mg", 0.5187, 0.0684, 0.8113], ["Al", 0.2461, 0.5886, 0.6553], ["Al", 0.2048, 0.7041, 0.3651], ["O", 0.7042, 0.2986, 0.519], ["O", 0.8831, 0.573, 0.328], ["Mg", 0.0018, 0.3377, 0.6986], ["O", 0.6171, 0.2856, 0.8052], ["O", 0.3967, 0.3304, 0.2685], ["Al", 0.5397, 0.86, 0.5102], ["O", 0.012, 0.7312, 0.4556], ["Al", 0.742, 0.8659, 0.6805], ["Al", 0.5453, 0.9464, 0.6185], ["Al", 0.1287, 0.8817, 0.4851], ["O", 0.3863, 0.9472, 0.6223], ["Al", 0.4006, 0.207, 0.3055], ["O", 0.2209, 0.4281, 0.6904], ["O", 0.3944, 0.6187, 0.8741], ["O", 0.5924, 0.7757, 0.8152], ["Al", 0.3135, 0.8451, 0.7357], ["Al", 0.0315, 0.2048, 0.5775], ["O", 0.2545, 0.4286, 0.7947], ["O", 0.3772, 0.7804, 0.7847], ["O", 0.6433, 0.8758, 0.7293], ["O", 0.4689, 0.8037, 0.5774], ["Al", 0.4172, 0.9237, 0.4409], ["Al", 0.3363, 0.109, 0.4137], ["Al", 0.9901, 0.0677, 0.7526], ["O", 0.8628, 0.5112, 0.4199], ["O", 0.0324, 0.9508, 0.29], ["O", 0.8241, 0.9822, 0.2358], ["O", 0.3809, 0.2559, 0.3691], ["O", 0.7644, 0.1618, 0.4399], ["O", 0.1453, 0.1019, 0.7258], ["O", 0.4125, 0.6073, 0.2677], ["Al", 0.4649, 0.4975, 0.2802], ["O", 0.1246, 0.2344, 0.4198], ["O", 0.5704, 0.9061, 0.4415], ["O", 0.1473, 0.7842, 0.7298], ["O", 0.4807, 0.5845, 0.7439], ["Al", 0.7885, 0.8958, 0.5713], ["O", 0.0984, 0.019, 0.4901], ["Al", 0.0459, 0.0607, 0.428], ["Al", 0.4826, 0.7378, 0.749], ["O", 0.7996, 0.2909, 0.7287], ["Al", 0.9601, 0.5644, 0.4769], ["O", 0.8659, 0.7865, 0.5836], ["Al", 0.7175, 0.9303, 0.7939], ["O", 0.5157, 0.9086, 0.253], ["O", 0.62, 0.0241, 0.3365], ["O", 0.8806, 0.9667, 0.7995], ["Al", 0.3305, 0.4481, 0.8541], ["Mg", 0.0841, 0.376, 0.826], ["O", 0.9731, 0.6692, 0.6428], ["Al", 0.0053, 0.5491, 0.6088], ["O", 0.6272, 0.701, 0.5686], ["Al", 0.3312, 0.4144, 0.7388], ["O", 0.3693, 0.7378, 0.6925], ["O", 0.7188, 0.8524, 0.3086], ["O", 0.698, 0.6895, 0.6702], ["O", 0.3426, 0.5288, 0.6062], ["Al", 0.9744, 0.5426, 0.8284], ["O", 0.4979, 0.4738, 0.8461], ["O", 0.913, 0.5509, 0.7625], ["Al", 0.6627, 0.1485, 0.3841], ["O", 0.3171, 0.7422, 0.4204], ["O", 0.7195, 0.938, 0.5175], ["O", 0.6413, 0.1149, 0.5988], ["O", 0.7746, 0.2963, 0.3465], ["O", 0.1312, 0.9573, 0.6328], ["Al", 0.7498, 0.3969, 0.7576], ["O", 0.3076, 0.0223, 0.3121], ["Al", 0.9133, 0.459, 0.3631], ["Al", 0.2394, 0.1699, 0.5182], ["O", 0.3441, 0.1336, 0.5598], ["Al", 0.3797, 0.7383, 0.2635], ["Al", 0.6833, 0.9779, 0.2796], ["O", 0.85, 0.3892, 0.6122], ["O", 0.9801, 0.2207, 0.7625], ["Al", 0.762, 0.4292, 0.5651], ["O", 0.9116, 0.9797, 0.6929], ["O", 0.9938, 0.426, 0.4773], ["Al", 0.8672, 0.8793, 0.2761], ["Al", 0.3168, 0.7143, 0.8471], ["Mg", 0.1337, 0.3721, 0.4673], ["Al", 0.018, 0.6396, 0.7076], ["O", 0.9049, 0.5944, 0.8742], ["Al", 0.4115, 0.6493, 0.4297], ["O", 0.1389, 0.8295, 0.5483], ["Al", 0.5317, 0.377, 0.7993], ["Al", 0.8305, 0.2221, 0.7841], ["O", 0.1609, 0.2715, 0.5286], ["O", 0.6277, 0.5726, 0.3063], ["Al", 0.7681, 0.5604, 0.2825], ["O", 0.4918, 0.0903, 0.4053], ["O", 0.8375, 0.7192, 0.2459], ["O", 0.0876, 0.5317, 0.3637], ["O", 0.5335, 0.1722, 0.2918], ["O", 0.7359, 0.4176, 0.2492], ["Al", 0.299, 0.3783, 0.6392], ["O", 0.7112, 0.6968, 0.8945], ["Al", 0.0593, 0.0566, 0.6514], ["O", 0.9225, 0.5627, 0.5439], ["H", 0.8881, 0.0567, 0.2154], ["H", 0.7773, 0.1717, 0.2181], ["H", 0.9204, 0.7402, 0.2284], ["H", 0.1678, 0.6177, 0.2257], ["H", 0.8396, 0.6236, 0.8747], ["H", 0.7846, 0.7882, 0.8937], ["H", 0.3862, 0.903, 0.9062], ["H", 0.1557, 0.3083, 0.9191]]}, "definitions": "The barrier for holes is the channel's valence edge less the insulator's, and that for electrons is the insulator's conduction edge less the channel's. By our own rule, the glass's valence edge passes over one filled level for every 20 anions, which in oxides usually puts it 0.2 to 0.7 eV under the highest, and with nitrogen can put it further. Its conduction edge passes over up to as many empty levels that are spread over fewer than ten atoms.", "run_times": ["r²SCAN and HSE06 on the channel in our DFT code, 2 runs (3 to 12 atoms): 10 to 58 s each on 16 vCPUs (AMD EPYC).", "melt, quench and vibrations of the glass with PET-MAD, 6 runs (125 atoms): 3,907 to 4,171 s each on 4 vCPUs (AMD EPYC).", "r²SCAN relaxation of the glass in our DFT code, 6 runs (125 atoms): 93 to 195 s each on 16 vCPUs (AMD EPYC).", "levels of the glass in our DFT code, once with HSE06 and twice with dielectric-dependent PBE0, 6 runs (125 atoms): 194 to 330 s each on 16 vCPUs (AMD EPYC).", "melt and quench of the film with PET-MAD, 16 runs (159 atoms): 2,422 to 4,992 s each on 4 vCPUs (AMD EPYC).", "relaxation of the sheet on the film with PET-MAD and D3, 16 runs (195 atoms): 284 to 959 s each on 4 vCPUs (AMD EPYC, Intel Xeon).", "r²SCAN+rVV10 relaxation of the stack in our DFT code, 16 runs (195 atoms): 62 to 202 s each on 16 vCPUs (AMD EPYC, Intel Xeon)."]}